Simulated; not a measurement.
{"formula": "ZnInGaO4", "crystal": "ordered InGaZnO4", "space_group": "R3m", "property": "how much a point defect lowers the lattice thermal conductivity", "of": {"defect": "Co on In's site", "site": "3a (0, 0, 0.2153)", "charge": 0, "unpaired_electrons": 0, "guest's_distance_from_that_site_in_r²SCAN_Å": 0.03, "masses_amu": {"Co": 58.9, "In": 114.8}, "1e20_per_cm3_as_percent_of_the_atoms": 0.12}, "series": ["Defects on In's site in ordered InGaZnO4, at a charge of 0, as scatterers of heat", "Co on In's site in ordered InGaZnO4, at each charge, as a scatterer of heat", "Co on In's site in different crystals, at a charge of 0, as a scatterer of heat"], "method": {"programs": "VASP 6.6.1 for the forces, phono3py 4.13 for three-phonon scattering and the Boltzmann equation, FourPhonon 1.3 for four-phonon scattering, and our own scripts for the sum over the three lowest branches, isotope scattering (by Tamura's formula), relaxations, force constants and T-matrix", "steps": ["The defect's spin and starting structure were taken from a separate search of ours in VASP, among several structures. By that search's energies in r²SCAN, set against HSE06's band edges, this is its stable charge for Fermi levels from 1.16 to 2.62 eV above the valence-band top, in a gap of 3.03 eV.", "It was relaxed in r²SCAN in supercells of 63 and 175 sites, and from r²SCAN's structure in HSE06 and in PBEsol in 63, each at that method's own lattice constants. Its distances and stretching constants are given for the large supercell in r²SCAN, and for the small one in the other two.", "In each of those, force constants were calculated for the guest and its first neighbours, and for any far-moved or spin-bearing atoms and their neighbours, by moves of ±0.02 Å, with symmetry used for equivalent atoms. In r²SCAN's small supercell that was done for the nearest 14 atoms, out to about the second neighbours, and every method takes the outer ones' part from there. HSE06 and PBEsol take the change from the small supercell to the large one from r²SCAN. Further out, to about 9 Å, the change in the force constants comes from the defect's strain and the pure crystal's third-order constants.", "Each phonon's rate of scattering is the T-matrix's, which holds to all orders for one defect in an endless crystal (after Mingo and others, 2010). It's averaged over the defect's orientations, multiplied by the concentration, and added to the phonon's other rates. A rate that is given for a frequency is a weighted mean over the phonons within about 12% of it, each scaled to it as the fourth power (or within about 20% and as the square, for the pure crystal's). So near a sharp resonance it can be far from the rate at that very frequency. Mass and bonds interfere, so their separate parts don't add up to the whole. A resonance here is a frequency at which one scattering channel's phase shift rises through an odd multiple of π/2, where that channel scatters as strongly as it can. It may be sharp or very broad, and is counted only if the shift goes on by at least 0.1π before it falls back. The shifts are found with the crystal's spectrum smoothed over about 0.2% of its highest frequency, so a resonance that needs a sharper feature of that spectrum, such as a flat band's edge, isn't counted. In 200 tests on coarser grids of frequencies and wavevectors, 96% gave the same result within 3%. In the others the lowest resonance moved by up to 60%, or was found on only one grid.", "The pure crystal was relaxed in each method, at 0 K and with no thermal expansion. HSE06's was relaxed in r²SCAN with the hybrid's change in the forces and stress added, as found in a supercell of 63 atoms.", "Its harmonic force constants come from moving each atom by ±0.02 Å, in r²SCAN in a supercell of 224 atoms. HSE06's and PBEsol's are those, plus the method's own difference from r²SCAN in 63 atoms. Each supercell has one k-point, away from Γ, and a cutoff of 420 eV. The dipoles' long-range part has VASP's Born charges in PBEsol, and the electronic permittivity in r²SCAN from our DFT code. It's multiplied by 1.07 in HSE06 and 0.89 in PBEsol, as fitted to their distant force constants.", "Its third- and fourth-order constants were fitted to the forces in small, randomly shaken supercells, in r²SCAN and in PBEsol. HSE06 has no fit of its own. It takes r²SCAN's, with the third order multiplied by 0.97, the ratio of the two methods' cubic forces in one shaken supercell.", "The conductivity is the lattice's alone, with three-phonon, four-phonon and natural isotope scattering, and is a mean over directions unless one is named. Relaxation times were summed over a mesh of 4,761 wavevectors, except in the three lowest branches, which our own script summed over 6,000 distinct ones that crowd towards Γ. There the three- and four-phonon rates are interpolated, with the three-phonon ones near Γ calculated on meshes two and four times as fine. For longer waves than were calculated, both are taken to fall as the square of the frequency. What the full solution of the Boltzmann equation adds to the relaxation times' result was taken from a mesh of 729 wavevectors, and the tunnelling between branches was added."], "known_error": "This method missed our pass mark against measurements at 300 K. For 11 impurities that give few free carriers, r²SCAN's added thermal resistivity is typically off by a factor of 1.6, either way, where the mark was 1.5. The worst three are off by 2.5 to 3, and the conductivity itself typically by 22%. Of 21 pairs of their samples that differ clearly, 15 are in the right order. A twelfth impurity gave no result. No oxide is in that check. The change in the force constants is cut off beyond the nearest atoms, in every method alike. Against r²SCAN's own forces for a frozen sound wave, on ten dopants, that put the bonds' part of the scattering off by about 10% in the middle of the acoustic band, and by a typical factor of 1.5 (2.7 at worst) at the lowest frequencies tested, either way. Against published calculations of 12 defects, r²SCAN's added resistivity is within 40% for nine. For three shallow dopants it's about two to four times smaller than theirs, which we haven't explained."}, "results": {"r²SCAN": {"mean_conductivity_at_300_K_W_per_m_K": {"pure": 24.6, "1e17 per cm³": 24.6, "1e18 per cm³": 24.6, "1e19 per cm³": 24.4, "1e20 per cm³": 23.0, "1e21 per cm³": 16.8}, "defects_per_cm3_that_lower_it_by": {"a tenth": 1.6e+20, "half": "over 1e21"}, "with_1e20_defects_per_cm3": {"fall_at_300_K_percent": 6.7, "added_thermal_resistivity_at_300_K_m_K_per_kW": 2.9, "conductivity_at_300_K_with_part_of_the_scattering_W_per_m_K": {"the change of mass alone": 23.7, "the change of the bonds alone": 23.5}, "other_conductivities_W_per_m_K": {"across c, at 300 K": {"pure": 27.8, "with_defects": 25.7}, "along c, at 300 K": {"pure": 18.2, "with_defects": 17.5}, "at 200 K": {"pure": 43.5, "with_defects": 38.9}, "at 400 K": {"pure": 17.2, "with_defects": 16.4}, "at 600 K": {"pure": 10.6, "with_defects": 10.3}, "with boundaries that limit free paths to 20 nm, at 300 K": {"pure": 5.76, "with_defects": 5.37}, "with boundaries that limit free paths to 100 nm, at 300 K": {"pure": 10.4, "with_defects": 9.48}, "with boundaries that limit free paths to 1000 nm, at 300 K": {"pure": 17.0, "with_defects": 15.5}}, "below_which_half_of_the_heat_is_carried_by_relaxation_times_at_300_K": {"frequency_THz": {"pure": 1.7}, "free_path_nm": {"pure": 180}}, "mean_scattering_rates_of_phonons_at_300_K_per_ns": {"0.5 THz": {"by_the_defects": 0.0092, "by_their_mass_alone": 0.0037, "by_their_bonds_alone": 0.0054, "in_the_pure_crystal": 1.8}, "1 THz": {"by_the_defects": 0.15, "by_their_mass_alone": 0.057, "by_their_bonds_alone": 0.086, "in_the_pure_crystal": 8.0}, "1.5 THz": {"by_the_defects": 0.78, "by_their_mass_alone": 0.29, "by_their_bonds_alone": 0.46, "in_the_pure_crystal": 21}, "2 THz": {"by_the_defects": 1.9, "by_their_mass_alone": 0.68, "by_their_bonds_alone": 1.3, "in_the_pure_crystal": 37}, "3 THz": {"by_the_defects": 29, "by_their_mass_alone": 12, "by_their_bonds_alone": 28, "in_the_pure_crystal": 130}, "4 THz": {"by_the_defects": 35, "by_their_mass_alone": 13, "by_their_bonds_alone": 33, "in_the_pure_crystal": 170}}}, "lowest_resonance": {"frequency_THz": 4.1}, "the_guest's_neighbours": [{"to": "3 O", "stretching_constant_eV_per_Å2": 3.3}, {"to": "3 O", "stretching_constant_eV_per_Å2": 3.0}], "In's_neighbours_in_the_pure_crystal": [{"to": "6 O", "distance_Å": 2.19, "stretching_constant_eV_per_Å2": 4.3}], "principal_stiffnesses_against_moving_that_atom_alone_eV_per_Å2": {"Co": [21.3, 22.5, 22.5], "In in the pure crystal": [10.3, 19.5, 19.5]}}, "HSE06": {"mean_conductivity_at_300_K_W_per_m_K": {"pure": 25.5, "1e17 per cm³": 25.5, "1e18 per cm³": 25.5, "1e19 per cm³": 25.3, "1e20 per cm³": 23.8, "1e21 per cm³": 17.6}, "defects_per_cm3_that_lower_it_by": {"a tenth": 1.7e+20, "half": "over 1e21"}, "with_1e20_defects_per_cm3": {"fall_at_300_K_percent": 6.5, "added_thermal_resistivity_at_300_K_m_K_per_kW": 2.7, "conductivity_at_300_K_with_part_of_the_scattering_W_per_m_K": {"the change of mass alone": 24.6, "the change of the bonds alone": 24.3}, "other_conductivities_W_per_m_K": {"across c, at 300 K": {"pure": 28.7, "with_defects": 26.6}, "along c, at 300 K": {"pure": 19.1, "with_defects": 18.3}, "at 200 K": {"pure": 44.8, "with_defects": 40.2}, "at 400 K": {"pure": 17.8, "with_defects": 16.9}, "at 600 K": {"pure": 11.0, "with_defects": 10.7}, "with boundaries that limit free paths to 20 nm, at 300 K": {"pure": 5.88, "with_defects": 5.49}, "with boundaries that limit free paths to 100 nm, at 300 K": {"pure": 10.7, "with_defects": 9.77}, "with boundaries that limit free paths to 1000 nm, at 300 K": {"pure": 17.4, "with_defects": 16.0}}, "below_which_half_of_the_heat_is_carried_by_relaxation_times_at_300_K": {"frequency_THz": {"pure": 1.7}, "free_path_nm": {"pure": 180}}, "mean_scattering_rates_of_phonons_at_300_K_per_ns": {"0.5 THz": {"by_the_defects": 0.0088, "by_their_mass_alone": 0.0035, "by_their_bonds_alone": 0.0052, "in_the_pure_crystal": 1.7}, "1 THz": {"by_the_defects": 0.14, "by_their_mass_alone": 0.054, "by_their_bonds_alone": 0.081, "in_the_pure_crystal": 8.2}, "1.5 THz": {"by_the_defects": 0.71, "by_their_mass_alone": 0.29, "by_their_bonds_alone": 0.42, "in_the_pure_crystal": 20}, "2 THz": {"by_the_defects": 1.8, "by_their_mass_alone": 0.69, "by_their_bonds_alone": 1.1, "in_the_pure_crystal": 35}, "3 THz": {"by_the_defects": 32, "by_their_mass_alone": 11, "by_their_bonds_alone": 31, "in_the_pure_crystal": 120}, "4 THz": {"by_the_defects": 30, "by_their_mass_alone": 12, "by_their_bonds_alone": 28, "in_the_pure_crystal": 170}}}, "lowest_resonance": {"frequency_THz": 4.2}, "the_guest's_neighbours": [{"to": "5 O"}, {"to": "1 O", "distance_Å": 2.0}], "In's_neighbours_in_the_pure_crystal": [{"to": "6 O", "distance_Å": 2.19, "stretching_constant_eV_per_Å2": 4.1}], "principal_stiffnesses_against_moving_that_atom_alone_eV_per_Å2": {"Co": [22.0, 22.8, 22.9], "In in the pure crystal": [10.3, 19.5, 19.5]}}, "PBEsol": {"mean_conductivity_at_300_K_W_per_m_K": {"pure": 23.3, "1e17 per cm³": 23.3, "1e18 per cm³": 23.3, "1e19 per cm³": 23.1, "1e20 per cm³": 21.6, "1e21 per cm³": 15.7}, "defects_per_cm3_that_lower_it_by": {"a tenth": 1.5e+20, "half": "over 1e21"}, "with_1e20_defects_per_cm3": {"fall_at_300_K_percent": 7.2, "added_thermal_resistivity_at_300_K_m_K_per_kW": 3.3, "conductivity_at_300_K_with_part_of_the_scattering_W_per_m_K": {"the change of mass alone": 22.5, "the change of the bonds alone": 22.1}, "other_conductivities_W_per_m_K": {"across c, at 300 K": {"pure": 26.2, "with_defects": 24.1}, "along c, at 300 K": {"pure": 17.5, "with_defects": 16.7}, "at 200 K": {"pure": 41.0, "with_defects": 36.4}, "at 400 K": {"pure": 16.3, "with_defects": 15.4}, "at 600 K": {"pure": 10.2, "with_defects": 9.84}, "with boundaries that limit free paths to 20 nm, at 300 K": {"pure": 5.48, "with_defects": 5.07}, "with boundaries that limit free paths to 100 nm, at 300 K": {"pure": 9.81, "with_defects": 8.89}, "with boundaries that limit free paths to 1000 nm, at 300 K": {"pure": 16.0, "with_defects": 14.6}}, "below_which_half_of_the_heat_is_carried_by_relaxation_times_at_300_K": {"frequency_THz": {"pure": 1.6}, "free_path_nm": {"pure": 190}}, "mean_scattering_rates_of_phonons_at_300_K_per_ns": {"0.5 THz": {"by_the_defects": 0.011, "by_their_mass_alone": 0.0041, "by_their_bonds_alone": 0.0067, "in_the_pure_crystal": 1.9}, "1 THz": {"by_the_defects": 0.17, "by_their_mass_alone": 0.063, "by_their_bonds_alone": 0.11, "in_the_pure_crystal": 8.4}, "1.5 THz": {"by_the_defects": 0.96, "by_their_mass_alone": 0.32, "by_their_bonds_alone": 0.58, "in_the_pure_crystal": 22}, "2 THz": {"by_their_mass_alone": 0.75, "by_their_bonds_alone": 1.8, "in_the_pure_crystal": 40}, "3 THz": {"by_the_defects": 21, "by_their_mass_alone": 11, "by_their_bonds_alone": 19, "in_the_pure_crystal": 120}, "4 THz": {"by_the_defects": 44, "by_their_mass_alone": 16, "by_their_bonds_alone": 41, "in_the_pure_crystal": 190}}}, "lowest_resonance": {"frequency_THz": 4.0}, "the_guest's_neighbours": [{"to": "6 O", "distance_Å": 1.98}], "In's_neighbours_in_the_pure_crystal": [{"to": "6 O", "distance_Å": 2.19, "stretching_constant_eV_per_Å2": 4.1}], "principal_stiffnesses_against_moving_that_atom_alone_eV_per_Å2": {"Co": [21.9, 23.1, 23.2], "In in the pure crystal": [9.7, 18.4, 18.4]}}}, "structure": {"host": {"cell_in_Å": {"r²SCAN": {"a": 3.317, "c": 25.809}, "HSE06": {"a": 3.313, "c": 25.837}, "PBEsol": {"a": 3.317, "c": 25.791}}, "sites_in_r²SCAN": [["Zn", "3a", 0.0, 0.0, -0.0004], ["In", "3a", 0.0, 0.0, 0.2153], ["Ga", "3a", 0.0, 0.0, 0.4313], ["O", "3a", 0.0, 0.0, 0.0973], ["O", "3a", 0.0, 0.0, 0.3548], ["O", "3a", 0.0, 0.0, 0.507], ["O", "3a", 0.0, 0.0, 0.9232]], "starting_structure": "a calculated one from the Materials Project"}, "the_guest's_place_in_r²SCAN_as_fractions_of_the_cell": [0.0, 0.0, 0.214], "nearby_atoms_in_r²SCAN_in_Å_from_the_guest_with_x_along_a_and_y_in_the_plane_of_a_and_b": [["Co", 0.0, 0.0, 0.0], ["O", -1.48, 0.85, 1.02], ["O", 0.0, -1.71, 1.02], ["O", -1.48, -0.86, -1.02], ["O", 1.48, 0.85, 1.02], ["O", 0.0, 1.71, -1.02], ["O", 1.48, -0.86, -1.02], ["O", 0.0, 0.0, -3.16], ["In", 1.63, -2.81, 0.01], ["In", 1.62, 2.82, 0.01], ["In", -1.62, 2.82, 0.01], ["In", 3.25, 0.0, 0.01], ["In", -3.25, 0.0, 0.01], ["In", -1.63, -2.81, 0.01]]}, "notes": {"on all the methods": ["These values are for this defect alone, spread at random, with no clusters or precipitates. The higher concentrations may be far more than the crystal can dissolve.", "In r²SCAN the defect has less symmetry in the small supercell than in the large one. So where HSE06 and PBEsol split neighbours or stiffnesses that are alike in r²SCAN, that's probably their small supercell's doing.", "Spin–orbit coupling is left out.", "In r²SCAN, the added resistivity at 1e20 per cm³ changes by 0.12% without the finest mesh of wavevectors, by relaxation times, and by 6.1% if the second neighbours' own force constants come from the strain alone.", "The real material's atoms are disordered, which scatters phonons strongly. This ordered model conducts much better, so a defect lowers its conductivity by a larger share.", "The pure crystal's own force constants and scattering rates were calculated once beforehand, in 1,491 core-hours, which the runs below leave out."]}, "run_times": ["r²SCAN relaxation in VASP (63 atoms): 998 s on 16 vCPUs (AMD EPYC).", "r²SCAN force constants in VASP, 2 runs (63 atoms): 3,221 to 4,517 s each on 16 vCPUs (AMD EPYC).", "the change in the force constants, and the supercell's stability, 4 runs: 2 to 3 s each on 4 vCPUs (AMD EPYC, Intel Xeon).", "r²SCAN relaxation in VASP (175 atoms): 3,046 s on 32 vCPUs (AMD EPYC).", "r²SCAN force constants in VASP, 3 runs (175 atoms): 4,282 to 5,919 s each on 32 vCPUs (AMD EPYC).", "the T-matrix, and the Boltzmann equation in phono3py, 3 runs: 171 to 276 s each on 16 vCPUs (AMD EPYC).", "the scattering's phase shifts, for any resonances, 3 runs: 77 to 97 s each on 16 vCPUs (AMD EPYC).", "HSE06 relaxation in VASP (63 atoms): 775 s on 16 vCPUs (Intel Xeon).", "HSE06 force constants in VASP, 5 runs (63 atoms): 2,224 to 2,941 s each on 16 vCPUs (AMD EPYC, Intel Xeon).", "PBEsol relaxation in VASP (63 atoms): 167 s on 16 vCPUs (Intel Xeon).", "PBEsol force constants in VASP (63 atoms): 1,348 s on 16 vCPUs (Intel Xeon)."]}